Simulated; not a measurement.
{"formula": "Ge", "space_group": "Fd-3m", "property": "the optical frequencies, with the atoms that move in each", "method": {"name": "lattice dynamics at Γ, starting from the crystal as relaxed in LDA", "program": "our DFT code", "run_in": "LDA", "as_run": ["Our DFT code calculated the vibrations at Γ by perturbation theory in LDA, for the relaxed crystal."], "in_general": "The harmonic frequencies at the zone centre of the primitive cell are calculated in the ground state's own method and magnetic order, for a metal or an insulator. They leave out the longitudinal shift, anharmonicity and the rest of the zone, so they can't show that a crystal is stable. Against 15 or more crystals' measurements, r²SCAN's and HSE06's highest frequency was typically 2 or 3% off, more if soft. Our DFT code gives the force constants, or VASP the forces on displaced atoms, from which our own scripts take them. The scripts impose the crystal's symmetry and the acoustic sum rule, and find the modes."}, "notes": ["Our DFT code calculated the vibrations at Γ by perturbation theory in LDA, for the relaxed crystal."], "structure": {"origin_choice": 2, "cell": {"a": 5.622}, "sites": [["Ge", "8a", 0.125, 0.125, 0.125]], "relaxed_in": "LDA", "starting_structure": "a measured one from the Crystallography Open Database"}, "values": {"lowest_optical_vibration_at_Γ_in_cm⁻¹": 291, "highest_vibration_at_Γ_without_the_longitudinal_shift_in_cm⁻¹": 291}, "notes_on_the_results": {"notes": ["Optical vibrations at Γ in cm⁻¹: 291 (×3).", "The root mean square of all the frequencies at Γ, with the three acoustic ones as zero, is 206 cm⁻¹."]}, "run_times": {"this_calculation": ["Our DFT code, LDA DFPT Γ-point phonons with their ground state (2 atoms, 17×17×17 k-mesh): 15 s on 4 vCPUs (Intel Xeon)."]}}